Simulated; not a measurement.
{"formula": "TaMoS4", "space_group": "Cm", "property": "one free layer's structure and bands, and the energy to peel it off the crystal", "method": {"name": "r²SCAN+rVV10, with HSE06 for the gap that is marked so", "program": "dft", "known_error": "Layers with moments or a Hubbard U are all but untested against measurement, and in our tests of r²SCAN+rVV10 on others its exfoliation energies lay within the wide scatter of measurements for three crystals and 35% under the one measurement for a fourth, the gaps of 11 monolayers were on average a fifth narrower than tunnelling spectra give on a substrate (which itself narrows them), and the ionisation energies of three dichalcogenides were within 0.15 eV of the usual values on a substrate, so that with the narrow gaps their affinities came out 0.4 to 0.6 eV too large, while wide-gap BN's ionisation energy was 1.5 eV too small. Those tests were all without HSE06."}, "notes": ["The gap is called direct or indirect in the zone of the layer's magnetic cell.", "Here k is in the reciprocal vectors of the layer's cell.", "The layer's other figures leave out spin–orbit coupling.", "The free layer keeps the order of spins that it has within the crystal, and no other was tried.", "The shortest contact between the crystal's layers is S–S.", "The layer was relaxed with about 14 Å of vacuum between its images, keeping its symmetry, and wasn't tested for distortions or unstable vibrations. Its cell is converged to about 0.3% by its stress, with any steps made between relaxations in fixed cells.", "The space group and the ground state are the bulk crystal's, as are the sizes of the errors in the later notes, though their warnings about the method hold for the layer too.", "The remaining notes are on the crystal's structure and ground state.", "With spin–orbit coupling a gap in r²SCAN+rVV10 is usually too narrow, so it needn't be nearer the real one than the gap without.", "r²SCAN+rVV10 can choose the wrong magnetic order, or give one to a crystal that really has none."], "caution": "Some of these results are doubtful; see the notes after them.", "structure": {"free_layer": {"layer_group_in_its_standard_setting": "pm2m", "cell": {"a": 6.526, "b": 6.53, "gamma": 119.98}, "columns": ["element", "x", "y", "height_Å", "moment_within_its_sphere_μB"], "atoms": [["Ta", 0.2481, 0.9963, 0.0, 0.0], ["Ta", 0.7481, 0.9963, 0.0, 0.0], ["Mo", 0.2528, 0.5056, 0.0, 0.27], ["Mo", 0.7528, 0.5056, 0.0, -0.27], ["S", 0.4163, 0.8325, -1.562, -0.01], ["S", 0.9163, 0.8325, -1.562, 0.01], ["S", 0.4191, 0.3381, -1.525, 0.0], ["S", 0.9191, 0.3381, -1.525, 0.0], ["S", 0.4191, 0.3381, 1.525, 0.0], ["S", 0.9191, 0.3381, 1.525, 0.0], ["S", 0.4163, 0.8325, 1.562, -0.01], ["S", 0.9163, 0.8325, 1.562, 0.01]], "relaxed_in": "r²SCAN+rVV10"}, "bulk_crystal": {"cell": {"a": 12.321, "b": 3.263, "c": 5.657, "beta": 98.88}, "sites": [["Ta", "2a", 0, 0, 0], ["Mo", "2a", 0.5001, 0, 0.4912], ["S", "2a", 0.1255, 0, 0.7007], ["S", "2a", 0.372, 0, 0.121], ["S", "2a", 0.6284, 0, 0.2073], ["S", "2a", 0.875, 0, 0.6165]], "relaxed_in": "r²SCAN+rVV10", "starting_structure": "a calculated one from the Alexandria database"}}, "values": {"exfoliation_energy_meV_per_Å2": 24.1, "exfoliation_energy_meV_per_atom": 74, "layer_band_gap_eV": 0.24, "layer_gap_is_direct": false, "layer_least_direct_gap_eV": 0.37, "layer_valence_top_at": "a point near k = (0.25, 0.21)", "layer_conduction_bottom_at": "k = (0, 0.5)", "layer_band_gap_hse06_eV": 0.69, "layer_band_gap_with_spin_orbit_eV": 0.21, "layer_ionisation_energy_eV": 6.24, "layer_electron_affinity_eV": 6.0, "layer_magnetic_order": "antiferromagnetic", "layer_thickness_between_outermost_nuclei_Å": 3.12, "layer_strain_when_freed_percent": 0.0, "layer_spacing_in_the_crystal_Å": 6.09, "shortest_contact_between_layers_Å": 3.51}, "ground_state": {"method": "r²SCAN+rVV10", "program": "dft", "energy_above_hull_meV_per_atom": 9, "magnetic_order": "antiferromagnetic"}, "notes_on_the_results": {"notes": ["Where the edges lie is less sure than the gap, since other valleys may come close.", "In HSE06, by the DFT code, at the same positions and without spin–orbit coupling, the layer's gap is 0.69 eV. The crystal's gap in HSE06 is 0.61 eV.", "In the DFT code's r²SCAN+rVV10, the layer's gap is 0.21 eV with spin–orbit coupling and 0.24 eV without. The run with the coupling was started with the spins along the layer's normal.", "The cell given is the layer's magnetic one, with 2 times the area of its chemical cell.", "The remaining notes are on the crystal's structure and ground state.", "In r²SCAN+rVV10, a gap as narrow as this crystal's is often half the real one, or less."]}, "run_times": {"this_property": ["r²SCAN+rVV10 single point, 6 runs (12 atoms, spin-polarised): from 15 s (25 k-points, cell with vacuum) to 22 s (150 k-points) on 16 vCPUs (AMD EPYC), summing to 1.9 min.", "r²SCAN+rVV10 single point (12 atoms, 25 k-points, spin-polarised, cell with vacuum): 29 s on 4 vCPUs (AMD EPYC).", "r²SCAN+rVV10 relaxation in a fixed cell, 3 runs (12 atoms, 25 k-points, spin-polarised, cell with vacuum, 4 steps): 17 to 20 s each on 16 vCPUs (AMD EPYC), summing to 57 s.", "r²SCAN+rVV10 single point with band energies, 5 runs (12 atoms, spin-polarised, cell with vacuum): from 13 s (24 k-points, bands at 12 k-points) to 32 s (25 k-points, bands at 44 k-points) on 16 vCPUs (AMD EPYC), summing to 2.0 min.", "HSE06 single point with band energies, 9 runs (12 atoms, spin-polarised): from 57 s (36 k-points, bands at 11 k-points) to 1.9 min (12 k-points, bands at 14 k-points) on 16 vCPUs (AMD EPYC), summing to 12 min.", "HSE06 single point with band energies (12 atoms, 12 k-points, bands at 5 k-points, spin-polarised): 41 s on 32 vCPUs (AMD EPYC).", "PBEsol+U single point, 4 runs (12 atoms, spin-polarised): from 10 s (18 k-points) to 16 s (9 k-points, cell with vacuum) on 4 vCPUs (AMD EPYC), summing to 48 s.", "PBEsol+U search for the lowest filling of the orbitals, 2 runs (12 atoms, spin-polarised, light settings): 27 s (18 k-points) and 37 s (9 k-points, cell with vacuum) on 4 vCPUs (AMD EPYC).", "r²SCAN+rVV10+SOC single point with band energies (12 atoms, 24 k-points, bands at 12 k-points, cell with vacuum): 33 s on 16 vCPUs (AMD EPYC).", "Together these used 5.1 vCPU-hours."]}}